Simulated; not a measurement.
{"formula": "SrMnNpO5", "space_group": "P-1", "property": "relaxed structure and formation energy", "method": {"name": "r²SCAN+U (U = 1.7 eV on Mn and 1 eV on Np)", "program": "dft", "known_error": "On 18 oxides and halides of Np and Pu in our tests, each left out of the fit of its elements' energies, it missed measured formation enthalpies by 0.04 eV per atom on average, but, partly against estimated enthalpies, it put some halides 0.05 to 0.27 too low."}, "notes": ["A learned potential took the relaxation's first steps, and DFT finished it. No distortion of lower symmetry was looked for, except any that an order of spins or orbitals brings, so the crystal may be unstable against one.", "The values with spin–orbit coupling rest on a further run, with no atom moved and the spins started along c. All the others leave it out.", "The hull is built from a list of measured and predicted phases of these elements, in the same method. Most of those were relaxed by a learned potential and then loosely by DFT, which in a few left the potential's cell as it was.", "The energies of the metals with a U, and of O₂, F₂ and Cl₂, each have a shift that is fitted to measured formation enthalpies.", "A label such as Np1 counts that element's sites, in the structure's order.", "The formation energy is relative to fcc Sr (ferromagnetic in r²SCAN, unlike the real metal; the moments lower that metal by about 8 meV per Sr atom), Mn's fitted energy, Np's fitted energy and O₂'s fitted energy.", "Our list of phases has no other structure of this formula, so none was compared.", "The moments on neptunium are the spins alone, without the orbital moment, which opposes the spin and is usually as large or larger. The real moments on neptunium, and their order, may be quite different, or they may vanish.", "Neptunium has no stable isotope, so this crystal is radioactive.", "The formation energy isn't corrected for spin–orbit coupling.", "In our tests on oxides, the gap in r²SCAN with a U missed measured ones by 0.5 eV on average, and was about as often too wide as too narrow.", "With spin–orbit coupling a gap in r²SCAN+U is usually too narrow, so it needn't be nearer the real one than the gap without.", "r²SCAN+U can choose the wrong magnetic order, or give one to a crystal that really has none."], "caution": "Some of these results are doubtful; see the notes after them.", "structure": {"cell": {"a": 5.71, "b": 6.22, "c": 7.91, "alpha": 106.21, "beta": 98.67, "gamma": 110.33}, "sites": [["Sr", "2i", 0.3497, 0.6785, 0.1918], ["Mn", "2i", 0.3333, 0.6942, 0.7418], ["Np", "1a", 0, 0, 0], ["Np", "1b", 0, 0, 0.5], ["O", "2i", 0.0718, 0.6943, 0.8904], ["O", "2i", 0.1336, 0.9731, 0.2509], ["O", "2i", 0.2716, 0.3459, 0.6185], ["O", "2i", 0.2746, 0.8926, 0.5931], ["O", "2i", 0.3763, 0.2422, 0.0376]], "relaxed_in": "r²SCAN+U (U = 1.7 eV on Mn and 1 eV on Np)", "before_relaxation": {"source": "a calculated one from the Alexandria database", "space_group": "C2/c", "cell": {"a": 7.382, "b": 9.757, "c": 8.142, "beta": 116.78}, "sites": [["Sr", "4e", 0, 0.072, 0.25], ["Mn", "4e", 0, 0.4415, 0.25], ["Np", "4c", 0.25, 0.25, 0], ["O", "4e", 0, 0.8142, 0.25], ["O", "8f", 0.053, 0.2942, 0.0997], ["O", "8f", 0.2444, 0.0471, 0.0847]]}}, "values": {"formation_energy_eV_per_atom": -2.886, "energy_above_hull_meV_per_atom": 85, "band_gap_eV": 1.23, "gap_is_direct": false, "least_direct_gap_eV": 1.3, "density_g_per_cm3": 6.28, "volume_Å3_per_atom": 15.2, "magnetic_order": "ferromagnetic", "kind_of_order_is_decided_in_this_method": true, "net_moment_μB_per_formula_unit": 6.0, "band_gap_with_spin_orbit_eV": 1.09, "dimensions_of_bonding": 3, "is_polar": false, "nearest_neighbours_Å": {"Mn–O": 1.99, "Np–O": 2.01, "Sr–O": 2.52}, "neighbours": {"Sr": "8 O (7 at 2.52 to 2.71 and 1 at 3.24 Å)", "Mn": "4 O at 1.99 to 2.06 Å [MnO₄, with angles of 93 to 134°]", "Np1 and Np2": "6 O at 2.01 to 2.20 Å [NpO₆ octahedron, angles 84 to 96°]", "O1 and O5": "1 Mn at 2.04 to 2.06 Å, 1 Np at 2.07 Å and 2 Sr at 2.53 to 2.71 Å", "O2": "2 Np at 2.09 and 2.20 Å (134° apart) and 1 Sr at 2.52 Å", "O3": "1 Mn at 1.99 Å, 1 Np at 2.01 Å and 1 Sr at 2.52 Å", "O4": "1 Mn at 2.00 Å, 1 Np at 2.03 Å and 2 Sr at 2.65 and 3.24 Å"}, "shortest_distances_of_other_pairs_Å": {"Sr–Mn": 3.5, "Mn–Np": 3.57, "Sr–Np": 3.62, "Np–Np": 3.96}, "lowest_mixture_of_other_formulas": [{"formula": "Sr5Np5O18", "space_group": "P-1", "share_of_atoms": 0.656, "formation_energy_eV_per_atom": -3.365, "structure_is_by_analogy": true}, {"formula": "Mn3O4", "space_group": "I4_1/amd", "share_of_atoms": 0.164, "formation_energy_eV_per_atom": -2.061}, {"formula": "SrMn7O12", "space_group": "Im-3", "share_of_atoms": 0.156, "formation_energy_eV_per_atom": -2.163, "structure_is_from": "the Materials Project"}, {"formula": "NpO2", "space_group": "Fm-3m", "share_of_atoms": 0.023, "formation_energy_eV_per_atom": -3.662, "structure_is_from": "the Materials Project"}], "energy_above_that_mixture_meV_per_atom": 85}, "notes_on_the_results": {"notes": ["The crystal's relaxation began in space group C2/c with 16 atoms in the primitive cell, and didn't keep that symmetry.", "Through its 8 O, Sr shares edges with 3 Sr, 2 Mn and 4 Np, and corners with 3 Mn and 1 Np. Through its 4 O, Mn shares edges with 2 Sr, and corners with 3 Sr and 4 Np. Through its 6 O, Np1 shares edges with 4 Sr, and corners with 2 Sr, 4 Mn and 2 Np (Np–O–Np 134°). Through its 6 O, Np2 shares edges with 4 Sr, and corners with 4 Mn and 2 Np (Np–O–Np 134°).", "The gap depends on the magnetic order: on the k-points of the final runs in r²SCAN+U, an order with opposed spins at +9.5 meV per Mn or Np atom has a gap about 0.4 eV wider than the given order's.", "Occupations of the d and f shells' natural orbitals, out of 1 for each spin, with U = 1.7 eV on Mn and 1 eV on Np: Mn, majority 0.99 × 2, 0.98, 0.97, 0.96 and minority 0.10, 0.09, 0.06, 0.04 × 2; Np1, majority 1.00, 0.42, 0.41, 0.34, 0.16, 0.15, 0.13 and minority 0.25 × 2, 0.23, 0.12, 0.11, 0.10, 0.00; Np2, majority 1.00, 0.46, 0.43, 0.27, 0.19, 0.16, 0.12 and minority 0.27, 0.26, 0.18, 0.13, 0.10, 0.09, 0.00. These 5f orbitals are found without spin–orbit coupling, which would mix them, so the real states are combinations of them.", "The electrons with a U may settle in several states, and this is the lowest that a search found in this cell. The orbitals with a U have less symmetry than the starting structure, and the atoms were free to follow. An order of f orbitals can distort a crystal far more here than it really does.", "The band gap is indirect, from the zone-boundary point k = (0.5, −0.5, 0) to Γ. Both edges of the gap belong to the majority spin. The least direct gap within one spin lies at the zone-boundary point k = (0.5, −0.5, 0). Here k is in the reciprocal axes of the conventional cell."]}, "run_times": {"relaxation_and_ground_state": ["The learned potential PET-OMat, first guess at the structure, which DFT may not use (16 atoms): 6 s on 4 vCPUs (AMD EPYC).", "r²SCAN+U single point, 16 runs (16 atoms, spin-polarised): from 37 s (30 k-points, light settings) to 89 s (45 k-points) on 4 vCPUs (Intel Xeon), summing to 14 min.", "r²SCAN+U single point, 87 runs (spin-polarised): from 10 s (32 atoms, 16 k-points, light settings) to 6.8 min (32 atoms, 96 k-points) on 16 vCPUs, summing to 88 min.", "r²SCAN+U search for the lowest filling of the orbitals, 3 runs (spin-polarised, light settings): from 76 s (32 atoms, 8 k-points) to 4.9 min (16 atoms, 18 k-points) on 4 vCPUs (Intel Xeon), summing to 10 min.", "r²SCAN+U relaxation, 16 runs (spin-polarised): from 81 s (16 atoms, 48 k-points, 2 steps) to 38 min (32 atoms, 24 k-points, 21 steps) on 16 vCPUs, summing to 2.1 h.", "r²SCAN+U relaxation, stopped by an error (16 atoms, 48 k-points, spin-polarised, 30 steps): 12 min on 16 vCPUs (Intel Xeon).", "r²SCAN+U single point with band energies, 3 runs (16 atoms, spin-polarised): from 22 s (36 k-points, bands at 14 k-points) to 1.8 min (168 k-points, bands at 155 k-points) on 16 vCPUs (Intel Xeon), summing to 3.2 min.", "r²SCAN+U+SOC single point with band energies, 2 runs (16 atoms, 36 k-points): 2.5 min (bands at 14 k-points) and 17 min (with a search for the band edges over many further k-points) on 16 vCPUs (Intel Xeon).", "Together these used 68 vCPU-hours."]}}